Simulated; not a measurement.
{"material": "amorphous SiO₂/largely crystalline HfO₂ with an oxide layer of 50% Al and 50% Dy", "family": "dipole layers between amorphous silica and largely crystalline hafnia", "design": {"dopant": "Al", "codopant": "Dy", "share": 50}, "added_cations_1e14_per_cm2": {"Al": 3.63, "Dy": 3.63}, "method": "Learned potentials made this structure. NEP89 quenched the two films, and PET-MAD relaxed them, and then, with every mass set to 25 u, melted the middle of the stack at 5000 K, held it at 3200 K for 4.5 ps, cooled it to 1400 K in 9 ps and then to 100 K, and relaxed it. r²SCAN in our DFT code at 500 eV (PAW, Γ point, dipole correction) then relaxed it for up to 12 steps, towards 0.12 eV/Å. Atoms tagged 0 stayed where the potentials put them, and those tagged 2 moved as one body. The undoped stacks' and crystalline oxides' values were calculated beforehand in our DFT code, with the same PAW files. A threshold shift is the vacuum step of a blank, which is the same stack with a layer of HfO₂, less this stack's. The learned potential is poor for open 4f shells, so it melted Y in place of Dy, and only the DFT relaxation tells the two apart. There Dy is trivalent, with its 4f electrons held in the core, so their levels are left out of the gap.", "check_against_measurements": "This method missed its check: for six elements, differences between mean shifts were 0.32 V off, where 0.25 was allowed and predicting no change gives 0.44. That supports a large change's direction, and not its size. The other quantities are unchecked. Measured with Al alone, in other stacks: +40 mV for each 10¹⁴/cm² (Suarez-Segovia et al., IEEE Electron Device Letters), and +0.12 V for 0.56 nm of its oxide (Zheng et al., IEEE Transactions on Electron Devices, 2022). Measured with Dy alone, in other stacks: about −0.25 V from a 1 nm cap, of which an unknown share reached the interface (Van Elshocht et al., Journal of Vacuum Science and Technology B 27, 209, 2009).", "limits": "There is no silicon channel, gate metal or fixed charge, and the layer was put at the interface by hand. The potentials have no explicit long-range electrostatics. PET-MAD's energies favour large dipoles more than r²SCAN's do, so it probably exaggerates differences between layers. The slab's free faces can set its gap. The melt's height is fixed by an assumed volume for each oxide, which the added thickness mostly repeats.", "note": "This is one small glass. Its step scatters from glass to glass by 0.6 to 1.2 V, depending on the layer, so only the mean of many is a prediction. A state's shares are as our DFT code divides it among the atoms, and another division would give other shares.", "caution": "Some of these results are doubtful; see the notes after them.", "zero_of_the_shifts": "The blank only adds HfO₂ to HfO₂, which should shift nothing, yet its vacuum step lies 0.26 ± 0.05 V from that of the stack with no layer, for an unknown cause. So the zero of these shifts is unsure by about that much, and those from the blank were mostly more negative than the measured ones. This layer's mean shift is negative from the blank and positive from the stack with no layer, so the calculation doesn't show which way it moves a threshold.", "threshold_shift_of_all_cells_V": {"mean": -0.203, "standard_error": 0.077, "cells": 127, "mean_from_the_stack_with_no_layer": 0.067}, "r2SCAN": {"vacuum_step_hafnia_less_silica_eV": 0.078, "slab_gap_eV": 3.837, "highest_filled_state_shares": {"Si": 0.0, "O": 0.95, "Hf": 0.05, "Al": 0.0, "Dy": 0.0}, "lowest_empty_state_shares": {"Si": 0.2, "O": 0.66, "Hf": 0.06, "Al": 0.01, "Dy": 0.06}, "threshold_shift_V": -1.474, "largest_force_left_eV_per_angstrom": 0.066, "dopants": {"Al": {"effective_coordination_number": 4.26, "oxygen_bond_angstrom": 1.807, "share_of_its_oxygens_on_Si": 0.39, "share_of_its_oxygens_on_Hf": 0.72}, "Dy": {"effective_coordination_number": 5.59, "oxygen_bond_angstrom": 2.294, "share_of_its_oxygens_on_Si": 0.3, "share_of_its_oxygens_on_Hf": 0.7}}, "Si_O_Si_bridges": 43, "oxygens_on_one_Si": 10, "O_O_bonds": 0}, "structure_from_the_learned_potentials": {"cell_angstrom": [10.5, 10.5, 29.0], "elements": "Si O O Si O O O O O O O O O O Si O O O O Si O Si O Si O O O Si O O Si O Si Si O O O O O Si O O Si Si Si Si Si O O O O O O Si Si O O O Si Si Si Si O O O O O O Si Si O O O O Hf O O Hf Hf O O Hf O O O O O Hf Hf O O Hf Hf O O Hf O O O O O Hf O O O Hf Hf Hf O O Hf O O O Hf O O O O O O O O Hf O Hf Hf Hf Hf O O O O O O O O Hf Hf Hf Hf O O O O O Al Al O Dy Dy O O Dy O O Dy O Al O Al O O O", "tags": "10011111001101001000000010101101100110010001010000011001001111001111100122122122222111111222112121112121222112121222112211221121211122121222111111111111111111111111", "positions_angstrom": [[5.13, 5.187, 10.041], [6.033, 1.217, 6.431], [3.886, 8.082, 8.747], [2.918, 3.125, 11.197], [2.761, 7.947, 12.513], [1.349, 6.257, 11.813], [9.944, 0.157, 10.261], [6.657, 5.036, 10.667], [4.447, 2.524, 8.158], [1.002, 2.716, 5.394], [1.32, 0.583, 11.989], [7.868, 3.089, 12.008], [8.086, 0.843, 8.117], [1.819, 7.833, 10.031], [3.244, 1.565, 8.687], [6.092, 9.52, 7.963], [1.461, 3.843, 11.298], [9.304, 9.105, 8.166], [6.905, 5.936, 6.16], [1.547, 9.244, 5.998], [5.449, 5.414, 8.41], [9.769, 4.477, 8.627], [0.288, 3.91, 7.527], [2.596, 6.413, 6.121], [6.547, 0.297, 12.557], [10.462, 9.365, 5.719], [7.685, 9.616, 10.382], [6.982, 0.121, 7.133], [8.785, 3.615, 9.594], [4.211, 3.945, 10.618], [2.14, 1.703, 6.009], [7.948, 4.779, 15.763], [6.181, 8.003, 14.133], [4.805, 9.402, 8.934], [7.857, 9.764, 6.065], [9.892, 3.429, 13.833], [3.631, 10.466, 13.146], [8.753, 5.523, 7.937], [1.642, 5.239, 5.523], [2.403, 1.012, 13.092], [5.622, 3.816, 6.258], [9.032, 7.354, 6.102], [8.516, 5.862, 6.373], [8.754, 2.482, 13.252], [4.952, 2.414, 6.607], [10.298, 0.045, 11.874], [9.152, 8.893, 6.53], [4.192, 6.049, 6.101], [2.104, 0.169, 5.457], [2.278, 7.878, 5.416], [9.487, 4.816, 5.512], [2.78, 1.899, 10.164], [10.291, 9.035, 12.569], [5.515, 5.344, 6.774], [2.284, 7.912, 8.498], [5.184, 9.486, 10.518], [2.138, 6.531, 7.676], [2.01, 1.713, 7.645], [8.736, 10.21, 9.255], [2.714, 7.068, 11.16], [0.424, 5.08, 11.12], [8.097, 4.261, 10.954], [3.814, 0.082, 8.525], [1.738, 9.137, 7.601], [0.312, 5.329, 9.544], [9.348, 1.036, 12.739], [7.536, 2.226, 14.364], [3.111, 2.477, 12.689], [6.481, 9.586, 11.518], [0.465, 4.179, 5.936], [3.65, 2.209, 5.659], [4.776, 7.206, 14.543], [7.302, 10.117, 23.539], [2.055, 3.106, 23.557], [6.908, 8.294, 19.192], [2.055, 10.11, 23.545], [4.498, 6.603, 23.606], [2.939, 8.122, 19.306], [5.927, 3.106, 22.065], [9.742, 3.11, 23.603], [7.302, 3.113, 23.533], [0.682, 10.111, 22.073], [9.744, 6.613, 23.597], [9.504, 6.923, 16.533], [1.517, 8.661, 14.636], [8.908, 1.411, 18.963], [4.653, 8.683, 18.393], [6.504, 3.367, 15.874], [6.538, 4.957, 19.128], [2.054, 6.613, 23.555], [4.498, 3.101, 23.601], [0.684, 3.112, 22.082], [10.359, 6.982, 18.397], [0.63, 3.246, 19.944], [10.067, 4.86, 21.787], [5.25, 10.258, 17.016], [2.091, 8.358, 21.593], [4.881, 1.084, 18.42], [10.273, 10.043, 16.687], [7.186, 2.203, 17.381], [7.339, 8.36, 21.588], [3.47, 8.907, 14.278], [10.065, 8.362, 21.781], [10.438, 6.676, 14.072], [2.094, 4.863, 21.6], [8.597, 8.361, 23.17], [3.346, 1.353, 23.178], [1.724, 10.201, 17.046], [1.08, 6.643, 19.996], [7.34, 4.868, 21.584], [6.883, 1.33, 19.35], [4.498, 10.103, 23.603], [8.851, 7.937, 19.155], [9.744, 10.111, 23.596], [8.594, 1.361, 23.167], [7.338, 1.361, 21.581], [3.287, 6.201, 18.598], [5.973, 6.664, 20.004], [10.066, 1.364, 21.783], [4.811, 1.354, 21.782], [7.148, 10.013, 17.698], [5.574, 4.46, 17.463], [4.816, 4.857, 21.79], [3.346, 8.353, 23.179], [6.2, 3.122, 19.94], [2.072, 4.715, 19.467], [8.594, 4.86, 23.17], [8.739, 0.889, 16.826], [5.928, 10.107, 22.071], [3.249, 3.184, 19.326], [9.89, 2.569, 16.72], [2.239, 4.66, 15.764], [2.09, 1.366, 21.593], [4.814, 8.354, 21.788], [5.414, 1.325, 15.55], [7.304, 6.612, 23.549], [1.458, 8.226, 17.91], [0.685, 6.611, 22.078], [5.933, 6.607, 22.076], [3.35, 4.854, 23.183], [9.724, 3.318, 18.566], [7.511, 7.453, 14.846], [0.509, 4.986, 17.993], [6.285, 10.054, 20.057], [6.411, 8.233, 12.524], [8.143, 10.39, 15.138], [6.632, 0.562, 14.312], [7.806, 6.431, 16.3], [5.71, 9.448, 14.794], [9.594, 8.647, 14.973], [3.136, 2.703, 15.452], [1.844, 1.193, 14.588], [8.451, 4.814, 18.784], [10.442, 4.857, 15.344], [3.445, 9.595, 16.192], [2.431, 10.285, 19.029], [4.095, 5.719, 16.383], [4.101, 6.367, 10.704], [3.201, 1.499, 18.899], [2.41, 1.579, 17.262], [0.96, 7.704, 13.11], [6.747, 6.878, 17.593], [9.363, 5.136, 11.595], [4.836, 4.075, 15.082]]}, "structure_after_r2SCAN": {"cell_angstrom": [10.5, 10.5, 29.0], "elements": "Si O O Si O O O O O O O O O O Si O O O O Si O Si O Si O O O Si O O Si O Si Si O O O O O Si O O Si Si Si Si Si O O O O O O Si Si O O O Si Si Si Si O O O O O O Si Si O O O O Hf O O Hf Hf O O Hf O O O O O Hf Hf O O Hf Hf O O Hf O O O O O Hf O O O Hf Hf Hf O O Hf O O O Hf O O O O O O O O Hf O Hf Hf Hf Hf O O O O O O O O Hf Hf Hf Hf O O O O O Al Al O Dy Dy O O Dy O O Dy O Al O Al O O O", "tags": "10011111001101001000000010101101100110010001010000011001001111001111100122122122222111111222112121112121222112121222112211221121211122121222111111111111111111111111", "positions_angstrom": [[5.15, 5.182, 10.034], [6.033, 1.217, 6.431], [3.886, 8.082, 8.747], [2.912, 3.143, 11.171], [2.841, 7.977, 12.413], [1.452, 6.213, 11.765], [10.017, 0.208, 10.162], [6.668, 5.025, 10.658], [4.447, 2.524, 8.158], [1.002, 2.716, 5.394], [1.408, 0.599, 11.896], [7.927, 3.158, 12.053], [8.086, 0.843, 8.117], [1.815, 7.826, 10.018], [3.244, 1.565, 8.687], [6.092, 9.52, 7.963], [1.438, 3.81, 11.22], [9.304, 9.105, 8.166], [6.905, 5.936, 6.16], [1.547, 9.244, 5.998], [5.449, 5.414, 8.41], [9.769, 4.477, 8.627], [0.288, 3.91, 7.527], [2.596, 6.413, 6.121], [6.61, 0.437, 12.405], [10.462, 9.365, 5.719], [7.741, 9.649, 10.326], [6.982, 0.121, 7.133], [8.799, 3.612, 9.602], [4.205, 3.962, 10.607], [2.14, 1.703, 6.009], [8.089, 4.898, 15.47], [6.305, 8.102, 14.005], [4.805, 9.402, 8.934], [7.857, 9.764, 6.065], [10.162, 3.512, 13.607], [3.742, 10.503, 12.963], [8.753, 5.523, 7.937], [1.642, 5.239, 5.523], [2.472, 0.984, 13.019], [5.622, 3.816, 6.258], [9.032, 7.354, 6.102], [8.516, 5.862, 6.373], [8.974, 2.559, 13.177], [4.952, 2.414, 6.607], [10.385, 0.084, 11.764], [9.152, 8.893, 6.53], [4.192, 6.049, 6.101], [2.104, 0.169, 5.457], [2.278, 7.878, 5.416], [9.487, 4.816, 5.512], [2.812, 1.898, 10.165], [10.373, 9.083, 12.439], [5.515, 5.344, 6.774], [2.284, 7.912, 8.498], [5.214, 9.534, 10.486], [2.138, 6.531, 7.676], [2.01, 1.713, 7.645], [8.777, 10.243, 9.222], [2.761, 7.052, 11.108], [0.442, 5.094, 11.104], [8.124, 4.296, 10.956], [3.814, 0.082, 8.525], [1.738, 9.137, 7.601], [0.317, 5.345, 9.522], [9.467, 1.106, 12.607], [7.898, 2.247, 14.407], [3.099, 2.516, 12.682], [6.536, 9.676, 11.436], [0.465, 4.179, 5.936], [3.65, 2.209, 5.659], [4.906, 7.293, 14.396], [7.562, 10.362, 23.235], [2.314, 3.351, 23.252], [7.126, 8.516, 18.924], [2.314, 10.356, 23.24], [4.757, 6.848, 23.302], [3.065, 8.375, 19.001], [6.186, 3.351, 21.761], [10.001, 3.355, 23.298], [7.561, 3.359, 23.229], [0.941, 10.357, 21.769], [10.003, 6.858, 23.292], [9.65, 7.031, 16.307], [1.64, 8.756, 14.494], [9.107, 1.612, 18.618], [4.863, 8.879, 18.16], [6.62, 3.531, 15.654], [6.762, 5.188, 18.851], [2.314, 6.858, 23.251], [4.758, 3.346, 23.296], [0.943, 3.358, 21.778], [10.565, 7.198, 18.114], [0.864, 3.461, 19.647], [10.327, 5.106, 21.483], [5.384, 10.408, 16.839], [2.35, 8.604, 21.289], [5.06, 1.309, 18.171], [10.376, 10.272, 16.399], [7.343, 2.398, 17.13], [7.598, 8.606, 21.284], [3.603, 8.973, 14.147], [10.325, 8.607, 21.477], [10.552, 6.744, 13.909], [2.353, 5.109, 21.296], [8.856, 8.606, 22.866], [3.606, 1.599, 22.874], [1.841, 10.468, 16.68], [1.333, 6.907, 19.687], [7.6, 5.114, 21.28], [7.094, 1.561, 19.065], [4.757, 10.349, 23.299], [9.065, 8.152, 18.858], [10.003, 10.356, 23.292], [8.853, 1.606, 22.863], [7.597, 1.607, 21.277], [3.451, 6.44, 18.243], [6.2, 6.891, 19.722], [10.326, 1.61, 21.479], [5.07, 1.6, 21.477], [7.315, 10.226, 17.394], [5.758, 4.649, 17.188], [5.075, 5.102, 21.486], [3.606, 8.598, 22.874], [6.423, 3.358, 19.644], [2.278, 4.949, 19.163], [8.853, 5.106, 22.866], [8.854, 1.129, 16.43], [6.188, 10.352, 21.766], [3.459, 3.441, 18.974], [10.09, 2.8, 16.42], [2.387, 4.786, 15.48], [2.35, 1.611, 21.289], [5.074, 8.6, 21.484], [5.569, 1.486, 15.285], [7.563, 6.858, 23.245], [1.586, 8.479, 17.593], [0.944, 6.857, 21.774], [6.192, 6.852, 21.771], [3.609, 5.1, 22.879], [9.94, 3.484, 18.288], [7.648, 7.549, 14.656], [0.71, 5.193, 17.701], [6.518, 10.281, 19.758], [6.504, 8.326, 12.401], [8.237, 10.389, 14.877], [6.757, 0.643, 14.149], [7.97, 6.519, 16.079], [5.812, 9.543, 14.63], [9.702, 8.748, 14.818], [3.273, 2.862, 15.14], [1.96, 1.095, 14.54], [8.658, 4.978, 18.459], [10.61, 4.96, 15.206], [3.591, 9.736, 15.992], [2.614, 10.503, 18.705], [4.229, 5.85, 16.144], [4.161, 6.382, 10.664], [3.377, 1.732, 18.611], [2.592, 1.817, 16.984], [1.069, 7.788, 13.014], [6.945, 7.023, 17.363], [9.372, 5.214, 11.544], [4.966, 4.213, 14.81]]}, "notes_on_the_results": {"known_limit": "Where our DFT code holds a lanthanide's 4f shell in the core, it uses pslibrary's PAW files with an added f projector. That projector was set by agreement with VASP, so a repeat in VASP isn't wholly independent. "}, "run_times": ["melt and quench of 2 cells with the learned potential PET-MAD, 64 runs (164 atoms): 2,225 to 6,183 s each on 4 vCPUs (AMD EPYC, Intel Xeon).", "r²SCAN relaxation in our DFT code, 128 runs (164 atoms): 113 to 864 s each on 16 vCPUs (AMD EPYC, Intel Xeon).", "HSE06 single point in our DFT code, 4 runs (164 atoms): 510 to 821 s each on 16 vCPUs (AMD EPYC, Intel Xeon)."]}